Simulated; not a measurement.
{"formula": "HgCd2O3", "space_group": "R-3m", "property": "point defect", "of": {"defect": "In on Cd's site"}, "method": {"name": "DD-RSH-CAM supercell at one k-point, with the atoms held where r²SCAN left them after a search in PBEsol, and corrected for its size", "program": "VASP 6.6.1, with our DFT code for the band gap and the permittivities, and pydefect 0.10.1 for the correction", "known_error": "Seventeen donors' levels were 0.19 eV from measured ones on average, but the six deeper than 0.1 eV were 0.4 off and the worst 1.7."}, "notes": ["Charges from +1 to −1 were calculated, in a supercell of 54 atoms whose images lie 10.3 Å apart. There, at one mean-value k-point, away from Γ, VASP relaxed ten defect structures with PBEsol, and then, with r²SCAN, the best at each charge that the defect held. A relaxation stops, often at its first step in the second functional, once it is predicted to gain under 4 meV more in the first or 8 meV in the second, and that gain is counted. One that runs out of steps may have up to 50 meV left. The size correction (after Kumagai and Oba) uses a static permittivity of 11.8 to 12.6 by axis.", "VASP then ran DD-RSH-CAM on two of the defect's structures and on the perfect cell, with the atoms held. Those are the states that were stable in r²SCAN or might become so, and the hybrid hasn't tested any other charge. The valence-band top is the perfect cell's highest level, moved by r²SCAN's step from its k-point to the true top, and the gap of 2.0 eV is DD-RSH-CAM's by our DFT code. These values leave out spin–orbit coupling, which widens the ground state's gap by 0.03 eV. DD-RSH-CAM's share of exact exchange falls from 100% at short range to 18% at long range, which is the inverse of the crystal's electronic permittivity, and is half way between at 0.4 Å.", "Only the nearest neighbours are listed, so longer bonds may be left out.", "The remaining notes are on the crystal's structure and ground state.", "The gap of an oxide of Zn, Cd, In or tetravalent Sn in r²SCAN is often half the real one."], "caution": "Some of these results are doubtful; see the notes after them.", "values": {"host_band_gap_eV": 1.99, "stable_charges": [1, 0], "further_charges_may_be_stable": true, "transition_levels": [{"charges": "+1/0", "above_valence_band_eV": 1.97, "below_conduction_band_eV": 0.02, "kind": "shallow donor"}]}, "structure": {"cell": {"a": 3.42, "c": 26.827}, "sites": [["Hg", "3a", 0, 0, 0], ["Cd", "6c", 0, 0, 0.2161], ["O", "3b", 0, 0, 0.5], ["O", "6c", 0, 0, 0.0736]], "relaxed_in": "r²SCAN", "starting_structure": "a calculated one from the Alexandria database"}, "ground_state": {"method": "r²SCAN", "program": "our DFT code", "energy_above_hull_meV_per_atom": 7, "magnetic_order": "none"}, "notes_on_the_results": {"notes": ["As the Fermi level rises through the gap, the defect's charge goes from +1 to 0. (+1/0) is shallow: no deeper state of its electron was found, and a hydrogen-like model with a calculated band mass of 0.2 free-electron masses binds it by roughly 0.019 eV. No negative state was found to be stable in the gap.", "Counting from the valence-band top, the study from r²SCAN's energies, in HSE06's gap of 1.3 eV, has (+1/0) shallow, about 0.019 eV from the conduction-band bottom by a hydrogen-like model.", "At a charge of +1, it has 6 O at 2.18 to 2.22 Å, where Cd had 6 O at 2.30 to 2.38 Å.", "In DD-RSH-CAM some of the charge is in a band at a charge of 0, so that state is left out.", "At a charge of −1 the extra electrons spread widely from each of the search's usual starting structures that settled in PBEsol, whose conduction band lies too low. So four distorted starting structures were relaxed again at a k-point where that band lies 0.92 eV higher. None gave a settled structure with those electrons localised in the gap. A DX centre isn't ruled out.", "These further numbers aren't settled. A state at a charge of 0 isn't counted, since some of the charge is in a band. If it is counted, then by DD-RSH-CAM's own states, at +1 and 0, (+1/0) lies 0.37 eV inside the conduction band. The energy of so spread an electron depends on the cell. At its one k-point, the perfect crystal's lowest empty level lies 0.91 eV above the conduction-band bottom, and the electron gains up to 0.34 eV by exchange with itself.", "A shallow level's depth isn't the hybrid's own, since the model takes its mass and permittivity from the study in r²SCAN. In our tests on nine oxides of Zn, Cd or main-group metals, DD-RSH-CAM's gap was always wider than the measured one, by 0.7 eV on average. So this gap may be too wide, and levels may lie nearer one edge or both than is given."]}, "run_times": {"this_property": ["Our DFT code, r²SCAN DFPT permittivity and Born charges with their ground state (6 atoms, 512 k-points, 1,352-point k-mesh for the density and further k-points of its own for the field's response): 2.0 min on 16 vCPUs (AMD EPYC).", "Our DFT code, RPA@r²SCAN dielectric matrix at one q-point with its ground state (6 atoms, 16 k-points, 813 empty bands, 150 eV screening cutoff): 11 s on 4 vCPUs (AMD EPYC).", "Our DFT code, DD-RSH-CAM single point (6 atoms, 169 k-points): 32 s on 16 vCPUs (AMD EPYC).", "Our DFT code, DD-RSH-CAM's screened stand-in single point with band energies, 2 runs (6 atoms, 169 k-points): 43 s (bands at 1 k-point) and 56 s (bands at 3 k-points) on 16 vCPUs (AMD EPYC).", "Our DFT code, r²SCAN single point (6 atoms, 98 k-points): 15 s on 4 vCPUs (Intel Xeon).", "Our DFT code, HSE06 single point with band energies, 2 runs (6 atoms, 169 k-points): 24 s (bands at 1 k-point) and 40 s (bands at 3 k-points) on 16 vCPUs (AMD EPYC).", "Our DFT code, r²SCAN single point with band energies (6 atoms, 432 k-points, bands at 4 k-points): 6 s on 4 vCPUs (AMD EPYC).", "Our DFT code, r²SCAN DFPT Γ-point phonons, permittivity and Born charges with their ground state (6 atoms, 512 k-points, 1,352-point k-mesh for the density and further k-points of its own for the field's response): 15 min on 4 vCPUs (Intel Xeon Platinum 8488C).", "pydefect, finite-size charge corrections, 10 runs: 2 to 3 s each on 4 vCPUs, summing to 21 s.", "Its runs, timed or not, include those on the perfect crystal, and the semilocal search for the defect's structures."]}}